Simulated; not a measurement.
{"formula": "NH4(H2O2)F", "space_group": "Pnma", "property": "refractive index and optical absorption", "method": {"name": "r²SCAN+rVV10 by independent particles, moved to HSE06's gap, without excitons, local fields, phonons or spin–orbit coupling", "program": "dft", "known_error": "In our tests on three crystals of molecules or rare-gas atoms the refractive index was 6 to 9% too high, partly because their relaxed cells are denser than the measured ones."}, "notes": ["Local fields, which are strong in a molecule or a molecular ion, would lower the index most along its bonds, and can halve the birefringence.", "The onsets rest on HSE06's gap, which is too narrow in such crystals, and leave out excitons, which lower a real edge and so take back much of that error, or reverse it. In our two tests, that gap lay 0.3 and 0.4 eV above the measured edge of absorption.", "Coordinates of k are in the reciprocal axes of the conventional cell.", "The remaining notes are on the crystal's structure and ground state.", "In a crystal of molecules, the gap in r²SCAN+rVV10 was typically 35 to 45% narrower than by G₀W₀ in our tests."], "values": {"refractive_index_at_long_wavelengths": 1.45, "electronic_permittivity": 2.1, "refractive_index_at_589_nm": 1.46, "refractive_index_at_589_nm_by_polarisation": {"along a": 1.41, "along b": 1.45, "along c": 1.51}, "birefringence_at_long_wavelengths": 0.097, "birefringence_at_589_nm": 0.1, "abbe_number": 91, "onset_of_direct_absorption_at_1_per_μm_eV": 6.4, "onset_above_band_gap_eV": 0.05, "onset_of_direct_absorption_at_10_per_μm_eV": 9.73, "direct_absorption_at_589_nm_per_μm": 0, "efficiency_of_an_ideal_solar_cell_0.5_μm_thick_by_direct_absorption_percent": 0.0}, "structure": {"cell": {"a": 7.65, "b": 9.048, "c": 4.36}, "sites": [["N", "4c", 0.1947, 0.25, 0.225], ["H", "4c", 0.2677, 0.25, 0.0254], ["H", "4c", 0.2782, 0.25, 0.4128], ["H", "8d", 0.0185, 0.5957, 0.2721], ["H", "8d", 0.117, 0.157, 0.2331], ["O", "8d", 0.0298, 0.5019, 0.6596], ["F", "4c", 0.4076, 0.25, 0.7165]], "relaxed_in": "r²SCAN+rVV10", "starting_structure": "a measured one from the Crystallography Open Database"}, "ground_state": {"method": "r²SCAN+rVV10", "program": "dft", "energy_above_hull_meV_per_atom": 271, "magnetic_order": "none"}, "notes_on_the_results": {"notes": ["Every transition is moved up by 1.79 eV, which makes the least direct gap 6.37 eV, as in HSE06. The band gap in HSE06 is 6.35 eV, and without phonons nothing is absorbed between the two.", "The transition across r²SCAN+rVV10's least direct gap, at a point near k = (0, 0.09, 0.47), is weak: its Kane energy 2|p|²/m is 0.01 eV, as a mean over polarisations. That is summed over the 2 transitions within about 0.03 eV of the lowest. No transition at that point up to 3.0 eV higher has a mean Kane energy of 1 eV.", "Some polarisation reaches 1 per μm at 6.39 eV, and at 6.47 eV all of them do, a spread of 0.08 eV. By axis, it is first reached at 6.40 eV along a, 6.47 eV along b and 6.39 eV along c.", "Up to 13 eV, the mean ε₂, smoothed by 0.1 eV, has peaks of 0.23 at 6.5 eV, 0.21 at 7.8 eV and 2.5 at 12.8 eV.", "The mean indices, the absorption, its onsets and the efficiency are from n and k averaged over the three principal polarisations, whose permittivities are the eigenvalues of the complex tensor. The electronic permittivity is the mean of those eigenvalues in the static limit, and so needn't be the mean index squared.", "The remaining notes are on the crystal's structure and ground state.", "Its volume ends 8% smaller than in the measured structure from which it began. The calculation leaves out thermal and zero-point expansion."]}, "run_times": {"this_property": ["HSE06 single point with band energies (40 atoms, 30 k-points, bands at 8 k-points): 38 s on 16 vCPUs (Intel Xeon).", "r²SCAN+rVV10 single point with independent-particle optics (40 atoms, 60 k-points, 30-point k-mesh for the optics, 144 bands, k·p interpolation between the k-points): 27 s on 16 vCPUs (Intel Xeon).", "r²SCAN+rVV10 single point with independent-particle optics (40 atoms, 60 k-points, 1 k-point for the optics, 60 empty bands): 12 s on 16 vCPUs (Intel Xeon).", "Together these used 21 vCPU-minutes."]}}